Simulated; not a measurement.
{"film": "amorphous In–Ga–Zn oxide (In:Ga:Zn = 4:1:1)", "defect": "one added H", "series": "Added H atoms in amorphous In–Ga–Zn oxide (In:Ga:Zn = 4:1:1), from site to site", "method": "Plane-wave PAW DFT in our DFT code, at the one k-point (¼, ¼, ¼) and at the film's own fixed lattice. r²SCAN found the structures, with the middle of a smooth cutoff at 330 eV in the searches and then at 540 eV. HSE06, DD-PBE0 and HISS are single points at those structures, at 510 eV. DD-PBE0 has 1/ε∞ = 0.257 of exact exchange, by the film's calculated ε∞, and HISS is a double range-separated hybrid. An even number of electrons was relaxed without spin, and then tested for a lower magnetic state in r²SCAN, but in the hybrids only at saddles with a narrow gap. \"HSE06, relaxed\" is no single point, but has each structure converged again in HSE06. At each charge DFT relaxed starting structures about the site, and for a full shell that stayed there a learned potential proposed more. The lowest form at the site was taken, which needn't be the lowest in the cell. Where hops were searched, it then settled, step by step, into any lower minimum that it reaches with its electrons kept, either over less than 0.2 eV or, if that minimum is no hop away, by a way no higher than its lowest hop. Values are for the settled form unless they say otherwise. H was searched throughout one sphere, of radius 3.5 Å about an O, so its forms lie at different places. At +1 it's a hydroxyl. At −1 it was searched as H⁻ on metal, and separately as a hydroxyl beside two electrons that metals trap within 4.2 Å of the H, and a level takes the lower of those in each method unless it says otherwise. That second search mostly began by drawing two metals together as the O between them made way. It had no learned potential, hops or settling, so how fast its form arises is unknown, and charge 0 wasn't started from it. A hop moves an O or H by over 1.5 Å to another site, or changes what an H is bonded to. It keeps any trapped electrons at every minimum and saddle on its way, and in r²SCAN has a barrier back of at least 0.15 eV. Its barrier is r²SCAN's highest saddle over the start, with no zero-point energy or correction for images. Where it has several, those within 0.1 eV of that one were tested too, and some lower ones, as where its prefactor is large. Its rate adds the waiting time over any of them that lengthens the wait by a quarter or more in some method. An untested one may still be the slowest. A rate is along that one way, and counts no time in any minimum but the start. A hop's end may fall further. A single hop may be undone, so these aren't the activation energies of diffusion. Climbing-image nudged elastic bands (NEBs) ran towards the likeliest neighbouring minima. A saddle was sought at each hump, and any that converged was relaxed down both sides, until saddles, or NEBs with no hump, joined the two ends, or a few rounds had run. The lowest hops found are given, with each sort of end in turn. Rates are from harmonic transition-state theory with quantum modes and no thermal expansion, times Skodje and Truhlar's tunnelling factor for a parabolic barrier. A prefactor is one saddle's rate divided by exp(−barrier/kT), so it includes the zero-point energy, which the barrier leaves out. Every method's rate has r²SCAN's prefactor, in which any other mode within 15 cm⁻¹ of zero counts as 15. The modes are the whole cell's, at the lower cutoff. Structures and charges are r²SCAN's. In, Ga and Zn count as bonded to O within 2.65, 2.35 and 2.5 Å, and to H within 2.45, 2.2 and 2.25. A bond to O is broken or made if it passes that by 0.15 Å on both sides. Coordinates are in Å from the O, the vacant site, the H or the middle of two H.", "film's_making": "The film is modelled by 7 cubic, periodic and stoichiometric cells of 174 atoms, with no surface and no hydrogen of their own. A learned potential cooled each from a melt, at 10 K/ps from 1,900 to 700 K, at no pressure. 1 more of this film's cells was dropped for beginning to crystallise. r²SCAN relaxed the cells to zero pressure, though a cube keeps a shear stress of about 1 GPa, and aged them: it put a vacancy (neutral, and +2) or a proton at each O, or a hydride beside each metal atom, relaxed, undid that and relaxed again, and kept any form that was over 0.04 eV lower with no O–O or metal–metal bond. A wider search can still find lower ones. A sputtered or ALD film isn't made so, and its structure may differ.", "known_errors": "At 34 sites r²SCAN's search was repeated with twice the effort and another seed. Of their 50 lowest barriers, 37 stayed within 0.05 eV. The rest moved by a median of 24%, and three several-fold, mostly as the defect began in another form. At the full cutoff and with opposite finite differences, 12 hops' r²SCAN prefactors moved by 0.08 of a decade (root mean square; 20%), but the harmonic approximation itself wasn't tested. Converged again in cells eight times as large, in r²SCAN at the lower cutoff, 61 barriers moved by 0.10 eV (root mean square; 12% of their mean), and most where the defect rearranges the film widely. Nine more had saddles whose filled level lay over r²SCAN's conduction edge or within 0.3 eV of it, and at least four of those ionised. Even with their electrons kept at the defect, the nine fell by 25% on average (17% in HSE06 at those structures), and two by over 75%. At the same structures, 31 r²SCAN barriers differed in VASP by 0.05 eV (root mean square; 6%). Against the RPA at the same structures, 36 barriers of defects with H were on average 12% lower in r²SCAN, and 7 to 8% in HSE06 and DD-PBE0, while HISS's scattered by 12%. For 24 of bare vacancies, the root mean square difference was 5% in HSE06 and DD-PBE0, 10% in r²SCAN and 14% in HISS. ", "lab_check": "We found no measurement of single hops in a film, or of H⁻'s, so only H⁺'s long-range diffusion was tested. For H⁺ in crystalline In₂O₃, HSE06's diffusivity at 450 °C was 6 times the measured one, within our bar of 30 times, but its activation energy was 44% (0.21 eV) too high, which misses our bar of 25%. In amorphous InGaZnO₄, HSE06's diffusivity (a geometric mean of eight cells) was off from four measured ones by a factor of 12 (from the logarithms' root mean square), within the bar of 30, being about 12 times too low at 100 °C and 19 times too high at 400. Its activation energy was 54% (0.44 eV) over the slope through those four, which misses the bar of 25%, and the other methods' were 46 to 68% over. The search was widened after the first comparison, in which HSE06 had a factor of 14 and 61%. The four are from one study, by way of a later paper's figure, of films rich in H whose ratio we took to be 1:1:1, and don't lie on one line: deuterium's slope up to 200 °C is 0.89 eV, and H's from 300 °C is 1.29. In crystalline ZnO, where we set no bar as measured slopes disagree, HSE06's diffusivity at 300 °C was about 85 times two measured ones, which traps may lower. Models of films' anneals and transistors' drift that were built on like calculations have missed their tests against measurements.", "cell": {"atoms": "In48 Ga12 Zn12 O102", "side_Å": 13.18, "film's_density_g/cm³": 6.37}, "site": "cell 3, site 166, an O that was chosen at random, apart from its cell's others", "charges": [{"charge": "+1", "start": {"hydrogen_is": "a hydroxyl", "hydrogen": [{"nearest_O_Å": 1.007, "next_O_Å": 1.66, "between_those_O_Å": 2.67, "nearest_O's_metals": "In at 2.22 Å (6 O), In at 2.28 Å (5 O), In at 2.30 Å (5 O)", "Bader_charge_e": 0.63}]}, "search": "29 relaxations at neighbouring places, 63 NEBs and 75 saddles, after pooling with another search in this cell", "hops": [{"hop": "the proton moves to another O", "saddles_on_the_way": 3, "at_the_highest": "a rearrangement on the way", "H_moves_Å": [1.94], "film's_change": {"furthest_move": "In by 1.28 Å", "move_over_0.5_Å": "2 In, 1 Zn, 4 O and 1 Ga", "bonds_broken": "3 In–O, 1 Ga–O and 2 Zn–O", "bonds_made": "3 In–O and 1 Zn–O"}, "saddle": {"its_unstable_mode_moves_most": "In", "hydrogen": [{"nearest_O_Å": 0.994, "next_O_Å": 1.79, "between_those_O_Å": 2.73, "nearest_O's_metals": "In at 2.08 Å (5 O), In at 2.18 Å (6 O), Ga at 2.21 Å (5 O)", "Bader_charge_e": 0.63}], "moving_O's_metals": "Ga at 1.81 Å (4 O), In at 2.05 Å (6 O), In at 2.65 Å (6 O)", "atoms_within_3.5_Å_of_the_moving_O_xyz": "O 0.00 0.00 0.00; Ga -1.31 -1.13 0.53; In -0.35 1.18 -1.64; In 0.27 0.48 2.59; O 1.49 -1.07 1.91; O -1.66 -0.13 2.08; O -0.04 2.90 -0.15; Zn -1.76 2.20 0.89; O -2.31 1.56 -1.00; In 2.85 0.20 0.93; O -1.08 -2.95 0.51; O 1.47 1.24 -2.60; O -3.05 -1.30 -0.22; O -0.83 -0.80 -3.12; O 1.92 1.71 2.14", "imaginary_wavenumber_cm⁻¹": 22}, "end": {"hydrogen_is": "a hydroxyl", "hydrogen": [{"nearest_O_Å": 1.013, "next_O_Å": 1.54, "between_those_O_Å": 2.55, "nearest_O's_metals": "In at 2.03 Å (5 O), In at 2.13 Å (6 O)", "Bader_charge_e": 0.63}]}, "end_over_the_start_eV": {"r²SCAN": 0.08, "HSE06": 0.12, "DD-PBE0": 0.13, "HISS": 0.18, "HSE06, relaxed": 0.13}, "barrier_eV": {"r²SCAN": 0.27, "HSE06": 0.28, "DD-PBE0": 0.28, "HISS": 0.29}, "barrier's_range_across_methods": {"eV": 0.03, "percent_of_their_mean": 9}, "zero-point_change_eV": -0.03, "other_saddles_that_slow_it": [{"over_r²SCAN's_highest_eV": {"r²SCAN": -0.05, "HSE06": 0.03, "DD-PBE0": 0.04, "HISS": 0.13}, "imaginary_wavenumber_cm⁻¹": 169, "zero-point_change_eV": -0.08, "prefactor_THz": {"100 °C": 200.0, "250 °C": 170.0, "400 °C": 160.0}}, {"over_r²SCAN's_highest_eV": {"r²SCAN": -0.08, "HSE06": -0.06, "DD-PBE0": -0.06, "HISS": -0.02}, "imaginary_wavenumber_cm⁻¹": 769, "zero-point_change_eV": -0.13, "prefactor_THz": {"100 °C": 240.0, "250 °C": 96.0, "400 °C": 60.0}}], "rates": {"100 °C": {"prefactor_THz": 28.0, "log10_of_the_rate_per_second": {"r²SCAN": 9.8, "HSE06": 9.5, "DD-PBE0": 9.5, "HISS": 8.6}, "range_in_decades": 1.2, "H's_rate_over_D's": 1.0}, "250 °C": {"prefactor_THz": 27.0, "log10_of_the_rate_per_second": {"r²SCAN": 10.8, "HSE06": 10.6, "DD-PBE0": 10.6, "HISS": 10.0}, "range_in_decades": 0.8, "H's_rate_over_D's": 1.0}, "400 °C": {"prefactor_THz": 27.0, "log10_of_the_rate_per_second": {"r²SCAN": 11.3, "HSE06": 11.2, "DD-PBE0": 11.2, "HISS": 10.8}, "range_in_decades": 0.6, "H's_rate_over_D's": 1.1}}, "notes": ["At the saddle, a run in relaxed HSE06 failed.", "Its rates, and H's over D's (in r²SCAN), count the other saddles given too, while the barrier and the prefactor beside them are those of r²SCAN's highest alone. A height over it is from single points at both saddles, as the search left them, with spin tested only at a narrow gap."]}, {"hop": "the proton moves to another O", "saddles_on_the_way": 3, "H_moves_Å": [2.15], "film's_change": {"furthest_move": "O by 0.32 Å"}, "saddle": {"its_unstable_mode_moves_most": "O", "hydrogen": [{"nearest_O_Å": 1.089, "next_O_Å": 1.41, "between_those_O_Å": 2.49, "nearest_O's_metals": "Zn at 2.02 Å (4 O), Zn at 2.02 Å (4 O), In at 2.11 Å (5 O)", "Bader_charge_e": 0.62}], "moving_O's_metals": "In at 2.00 Å (5 O), In at 2.06 Å (6 O)", "atoms_within_3.5_Å_of_the_moving_O_xyz": "O 0.00 0.00 0.00; H 0.70 0.95 0.76; In 0.98 0.37 -1.71; In 0.34 -1.76 1.02; O 1.28 1.64 1.38; Ga -2.16 -1.18 -1.12; O -1.88 0.27 -2.17; O -1.56 -2.44 0.10; O -2.12 1.07 1.82; O -0.06 -0.78 2.92; O 2.57 -1.01 1.26; O -0.26 3.35 -0.35; O 2.67 -0.92 -1.94", "imaginary_wavenumber_cm⁻¹": 141}, "end": {"hydrogen_is": "a hydroxyl", "hydrogen": [{"nearest_O_Å": 0.978, "next_O_Å": 2.1, "between_those_O_Å": 3.07, "nearest_O's_metals": "Zn at 2.06 Å (4 O), Zn at 2.07 Å (4 O), In at 2.15 Å (5 O)", "Bader_charge_e": 0.59}]}, "end_over_the_start_eV": {"r²SCAN": 0.11, "HSE06": 0.08, "DD-PBE0": 0.08, "HISS": 0.04, "HSE06, relaxed": 0.09}, "barrier_eV": {"r²SCAN": 0.32, "HSE06": 0.28, "DD-PBE0": 0.28, "HISS": 0.26, "HSE06, relaxed": 0.28}, "barrier's_range_across_methods": {"eV": 0.07, "percent_of_their_mean": 24}, "zero-point_change_eV": -0.05, "rates": {"100 °C": {"prefactor_THz": 13.0, "log10_of_the_rate_per_second": {"r²SCAN": 8.7, "HSE06": 9.4, "DD-PBE0": 9.3, "HISS": 9.7, "HSE06, relaxed": 9.3}, "range_in_decades": 0.9, "H's_rate_over_D's": 1.7}, "250 °C": {"prefactor_THz": 8.0, "log10_of_the_rate_per_second": {"r²SCAN": 9.8, "HSE06": 10.2, "DD-PBE0": 10.2, "HISS": 10.4, "HSE06, relaxed": 10.2}, "range_in_decades": 0.7, "H's_rate_over_D's": 1.4}, "400 °C": {"prefactor_THz": 6.1, "log10_of_the_rate_per_second": {"r²SCAN": 10.4, "HSE06": 10.7, "DD-PBE0": 10.7, "HISS": 10.9, "HSE06, relaxed": 10.7}, "range_in_decades": 0.5, "H's_rate_over_D's": 1.3}}}, {"hop": "the proton moves to another O", "saddles_on_the_way": 1, "H_moves_Å": [0.98], "film's_change": {"furthest_move": "O by 1.00 Å", "move_over_0.5_Å": "5 O and 3 In", "bonds_broken": "5 In–O and 1 Zn–O", "bonds_made": "3 In–O"}, "saddle": {"its_unstable_mode_moves_most": "H", "hydrogen": [{"nearest_O_Å": 1.2, "next_O_Å": 1.25, "between_those_O_Å": 2.35, "nearest_O's_metals": "In at 2.13 Å (5 O), In at 2.14 Å (5 O), In at 2.17 Å (5 O)", "Bader_charge_e": 0.61}], "atoms_within_3.5_Å_of_the_moving_H_xyz": "H 0.00 0.00 0.00; O -0.89 0.80 0.01; O 0.60 -0.90 0.64; In -1.10 -0.30 1.87; O 0.75 -0.98 -2.24; In 1.97 0.36 1.67; In 1.38 -2.29 -0.76; O 2.55 1.29 -0.09; In -2.76 0.24 -0.84; O 0.18 1.10 2.71; In -0.57 2.80 -0.70; O -3.14 -0.45 1.24; O -2.44 -1.48 -1.91; O -2.05 1.70 -2.19", "imaginary_wavenumber_cm⁻¹": 1003}, "end": {"hydrogen_is": "a hydroxyl", "hydrogen": [{"nearest_O_Å": 0.988, "next_O_Å": 1.86, "between_those_O_Å": 2.56, "nearest_O's_metals": "In at 2.17 Å (6 O), In at 2.19 Å (5 O), In at 2.23 Å (5 O)", "Bader_charge_e": 0.62}]}, "end_over_the_start_eV": {"r²SCAN": 0.5, "HSE06": 0.44, "DD-PBE0": 0.44, "HISS": 0.28, "HSE06, relaxed": 0.43}, "barrier_eV": {"r²SCAN": 0.76, "HSE06": 0.73, "DD-PBE0": 0.74, "HISS": 0.65, "HSE06, relaxed": 0.73}, "barrier's_range_across_methods": {"eV": 0.1, "percent_of_their_mean": 14}, "zero-point_change_eV": -0.07, "rates": {"100 °C": {"prefactor_THz": 78.0, "log10_of_the_rate_per_second": {"r²SCAN": 3.7, "HSE06": 4.0, "DD-PBE0": 3.9, "HISS": 5.1, "HSE06, relaxed": 4.1}, "range_in_decades": 1.4, "H's_rate_over_D's": 4.3}, "250 °C": {"prefactor_THz": 29.0, "log10_of_the_rate_per_second": {"r²SCAN": 6.2, "HSE06": 6.4, "DD-PBE0": 6.4, "HISS": 7.2, "HSE06, relaxed": 6.5}, "range_in_decades": 1.0, "H's_rate_over_D's": 2.7}, "400 °C": {"prefactor_THz": 18.0, "log10_of_the_rate_per_second": {"r²SCAN": 7.6, "HSE06": 7.8, "DD-PBE0": 7.7, "HISS": 8.4, "HSE06, relaxed": 7.8}, "range_in_decades": 0.8, "H's_rate_over_D's": 2.2}}}, {"hop": "the proton moves to another O", "saddles_on_the_way": 4, "at_the_highest": "H turns on its O", "H_moves_Å": [3.72], "film's_change": {"furthest_move": "In by 1.17 Å", "move_over_0.5_Å": "1 In", "bonds_broken": "2 In–O", "bonds_made": "2 In–O and 1 Zn–O"}, "saddle": {"its_unstable_mode_moves_most": "H", "hydrogen": [{"nearest_O_Å": 0.972, "next_O_Å": 1.85, "between_those_O_Å": 2.59, "nearest_O's_metals": "In at 2.06 Å (5 O), In at 2.10 Å (6 O)", "Bader_charge_e": 0.62}], "atoms_within_3.5_Å_of_the_moving_H_xyz": "H 0.00 0.00 0.00; O 0.69 -0.65 0.22; O -1.22 0.02 -1.40; Ga -1.61 -1.59 -0.60; In 2.56 0.18 0.07; O -1.42 0.62 2.28; In 0.86 -2.23 1.59; O 0.41 2.94 0.28; O -1.02 -2.81 0.68; O 0.95 -1.10 -2.86; O 2.18 1.32 1.98; Ga -0.26 0.26 -3.24; O 0.41 1.93 -2.70; In -1.09 2.68 1.68; O -3.21 -1.23 0.34; O -2.78 2.01 0.40", "imaginary_wavenumber_cm⁻¹": 338}, "end": {"hydrogen_is": "a hydroxyl", "hydrogen": [{"nearest_O_Å": 0.983, "next_O_Å": 1.78, "between_those_O_Å": 2.76, "nearest_O's_metals": "Ga at 2.01 Å (6 O), In at 2.31 Å (5 O), In at 2.32 Å (6 O)", "Bader_charge_e": 0.6}]}, "end_over_the_start_eV": {"r²SCAN": 0.01, "HSE06": -0.04, "DD-PBE0": -0.04, "HISS": -0.11, "HSE06, relaxed": -0.04}, "barrier_eV": {"r²SCAN": 0.85, "HSE06": 0.83, "DD-PBE0": 0.83, "HISS": 0.77, "HSE06, relaxed": 0.83}, "barrier's_range_across_methods": {"eV": 0.08, "percent_of_their_mean": 10}, "zero-point_change_eV": -0.04, "other_saddles_that_slow_it": [{"over_r²SCAN's_highest_eV": {"r²SCAN": -0.02, "HSE06": -0.02, "DD-PBE0": -0.02, "HISS": 0.0}, "imaginary_wavenumber_cm⁻¹": 281, "zero-point_change_eV": -0.03, "prefactor_THz": {"100 °C": 92.0, "250 °C": 96.0, "400 °C": 100.0}}], "rates": {"100 °C": {"prefactor_THz": 150.0, "log10_of_the_rate_per_second": {"r²SCAN": 2.4, "HSE06": 2.7, "DD-PBE0": 2.7, "HISS": 3.3, "HSE06, relaxed": 2.7}, "range_in_decades": 1.0, "H's_rate_over_D's": 1.2}, "250 °C": {"prefactor_THz": 150.0, "log10_of_the_rate_per_second": {"r²SCAN": 5.7, "HSE06": 5.9, "DD-PBE0": 5.9, "HISS": 6.3, "HSE06, relaxed": 5.9}, "range_in_decades": 0.7, "H's_rate_over_D's": 1.2}, "400 °C": {"prefactor_THz": 160.0, "log10_of_the_rate_per_second": {"r²SCAN": 7.5, "HSE06": 7.7, "DD-PBE0": 7.7, "HISS": 8.0, "HSE06, relaxed": 7.7}, "range_in_decades": 0.5, "H's_rate_over_D's": 1.2}}, "notes": ["Its rates, and H's over D's (in r²SCAN), count the other saddle given too, while the barrier and the prefactor beside them are those of r²SCAN's highest alone. A height over it is from single points at both saddles, as the search left them, with spin tested only at a narrow gap. Relaxed HSE06 takes HSE06's."]}], "notes": ["It also shifts to and from a neighbouring place, over less than 0.2 eV and with too low a barrier back to count as a hop."]}, {"charge": "−1", "start": {"hydrogen_is": "H on metal", "hydrogen": [{"nearest_O_Å": 2.451, "its_metals": "Zn at 1.77 Å (4 O), In at 1.81 Å (5 O)", "Bader_charge_e": -0.46}]}, "search": "22 relaxations at neighbouring places, 14 NEBs and 22 saddles", "ionising": "It can give electrons to the conduction band, as it becomes a hydroxyl. In r²SCAN the lowest such way found has its top 0.98 eV over the start. That is only an upper bound, and has no rate, since the band lies well over its true edge at this k-point. That way is lower than any hop that was found at this charge, so in r²SCAN it would probably ionise first.", "hops": [{"hop": "H moves among the metals", "saddles_on_the_way": 3, "at_the_highest": "a rearrangement on the way", "H_moves_Å": [2.74], "film's_change": {"furthest_move": "O by 1.92 Å", "move_over_0.5_Å": "2 O", "bonds_broken": "1 In–O and 1 Zn–O", "bonds_made": "1 In–O and 1 Zn–O"}, "saddle": {"its_unstable_mode_moves_most": "O", "hydrogen": [{"nearest_O_Å": 2.353, "its_metals": "Zn at 1.60 Å (4 O), In at 2.01 Å (5 O)", "Bader_charge_e": -0.4}], "moving_O's_metals": "Ga at 1.82 Å (4 O), In at 2.24 Å (6 O), In at 2.34 Å (5 O)", "atoms_within_3.5_Å_of_the_moving_O_xyz": "O 0.00 0.00 0.00; Ga -0.96 -0.09 1.55; In 0.08 2.24 0.15; In 0.58 -2.01 -1.06; H -1.38 -1.58 -1.29; Zn -1.37 -0.24 -2.16; O -0.48 1.64 2.07; Zn 2.54 0.21 0.87; O 2.44 -0.83 -0.79; O 2.15 1.90 -0.30; O 0.55 -0.10 -2.97; O -2.80 -0.29 1.34; O -0.76 -1.18 2.99; O -2.13 2.57 -0.19; In 2.45 0.82 -2.14; O 2.29 -0.87 2.49", "imaginary_wavenumber_cm⁻¹": 86}, "end": {"hydrogen_is": "H on metal", "hydrogen": [{"nearest_O_Å": 2.277, "its_metals": "Zn at 1.83 Å (5 O), In at 1.83 Å (4 O)", "Bader_charge_e": -0.41}]}, "end_over_the_start_eV": {"r²SCAN": 0.8, "HSE06": 0.8, "DD-PBE0": 0.81, "HISS": 0.89}, "barrier_eV": {"r²SCAN": 1.0, "HSE06": 1.0, "DD-PBE0": 1.01, "HISS": 1.1, "HSE06, relaxed": 1.02}, "barrier's_range_across_methods": {"eV": 0.1, "percent_of_their_mean": 10}, "zero-point_change_eV": 0.0, "other_saddles_that_slow_it": [{"over_r²SCAN's_highest_eV": {"r²SCAN": -0.04, "HSE06": -0.11, "DD-PBE0": -0.12, "HISS": -0.28}, "imaginary_wavenumber_cm⁻¹": 69, "zero-point_change_eV": 0.03, "prefactor_THz": {"100 °C": 1.5, "250 °C": 1.8, "400 °C": 2.0}}], "rates": {"100 °C": {"prefactor_THz": 1.7, "log10_of_the_rate_per_second": {"r²SCAN": -1.4, "HSE06": -1.4, "DD-PBE0": -1.4, "HISS": -2.6, "HSE06, relaxed": -1.5}, "range_in_decades": 1.2, "H's_rate_over_D's": 1.0}, "250 °C": {"prefactor_THz": 1.7, "log10_of_the_rate_per_second": {"r²SCAN": 2.5, "HSE06": 2.5, "DD-PBE0": 2.5, "HISS": 1.7, "HSE06, relaxed": 2.4}, "range_in_decades": 0.9, "H's_rate_over_D's": 1.0}, "400 °C": {"prefactor_THz": 1.7, "log10_of_the_rate_per_second": {"r²SCAN": 4.6, "HSE06": 4.7, "DD-PBE0": 4.6, "HISS": 4.0, "HSE06, relaxed": 4.6}, "range_in_decades": 0.6, "H's_rate_over_D's": 1.0}}, "notes": ["At the end, relaxing in HSE06 led to another structure, with a move of 2.5 Å, so that has no value.", "Its rates, and H's over D's (in r²SCAN), count the other saddle given too, while the barrier and the prefactor beside them are those of r²SCAN's highest alone. A height over it is from single points at both saddles, as the search left them, with spin tested only at a narrow gap. Relaxed HSE06 takes HSE06's."]}, {"hop": "H moves among the metals", "saddles_on_the_way": 1, "H_moves_Å": [2.98], "film's_change": {"furthest_move": "O by 1.39 Å", "move_over_0.5_Å": "2 O and 1 In", "bonds_made": "2 In–O and 1 Zn–O"}, "saddle": {"its_unstable_mode_moves_most": "H", "hydrogen": [{"nearest_O_Å": 2.093, "its_metals": "Ga at 1.77 Å (4 O), In at 1.79 Å (5 O)", "Bader_charge_e": -0.42}], "atoms_within_3.5_Å_of_the_moving_H_xyz": "H 0.00 0.00 0.00; Ga 0.43 -1.62 0.58; In 1.43 0.94 -0.52; O -1.06 1.45 -1.08; O 2.00 -0.58 0.97; O -1.48 -1.68 0.65; In -2.37 -0.19 -0.67; O 0.83 -2.19 -1.12; Ga -1.47 2.65 0.23; O -2.77 1.14 1.05; Zn 0.08 -1.57 -2.81; O -0.83 2.50 2.02; O -1.87 -1.09 -2.54; O 0.61 -2.62 2.13; O 2.34 2.39 0.81; O 1.44 2.42 -2.01", "imaginary_wavenumber_cm⁻¹": 205}, "end": {"hydrogen_is": "H on metal", "hydrogen": [{"nearest_O_Å": 2.323, "its_metals": "Ga at 1.65 Å (4 O), In at 2.29 Å (6 O)", "Bader_charge_e": -0.47}]}, "end_over_the_start_eV": {"r²SCAN": 0.94, "HSE06": 0.91, "DD-PBE0": 0.91, "HISS": 0.96, "HSE06, relaxed": 0.93}, "barrier_eV": {"r²SCAN": 1.25, "HSE06": 1.13, "DD-PBE0": 1.13, "HISS": 1.11, "HSE06, relaxed": 1.15}, "barrier's_range_across_methods": {"eV": 0.14, "percent_of_their_mean": 12}, "zero-point_change_eV": 0.03, "rates": {"100 °C": {"prefactor_THz": 0.99, "log10_of_the_rate_per_second": {"r²SCAN": -4.9, "HSE06": -3.3, "DD-PBE0": -3.3, "HISS": -3.0, "HSE06, relaxed": -3.5}, "range_in_decades": 1.9, "H's_rate_over_D's": 1.1}, "250 °C": {"prefactor_THz": 1.2, "log10_of_the_rate_per_second": {"r²SCAN": 0.1, "HSE06": 1.2, "DD-PBE0": 1.2, "HISS": 1.4, "HSE06, relaxed": 1.0}, "range_in_decades": 1.4, "H's_rate_over_D's": 1.1}, "400 °C": {"prefactor_THz": 1.3, "log10_of_the_rate_per_second": {"r²SCAN": 2.8, "HSE06": 3.6, "DD-PBE0": 3.6, "HISS": 3.8, "HSE06, relaxed": 3.5}, "range_in_decades": 1.1, "H's_rate_over_D's": 1.1}}}]}], "note_on_the_runs": "A run of rough relaxations has up to four, with the time of all and the steps of the longest.", "run_times": ["rough r²SCAN relaxations of a search, in our DFT code, 15 runs (175 atoms): 144 to 561 s each on 8 vCPUs (AMD EPYC).", "rough r²SCAN bands, with their saddles and descents, in our DFT code, 77 runs (175 atoms): 228 to 2,323 s each on 8 vCPUs (AMD EPYC, Intel Xeon).", "a rough r²SCAN saddle and its descents, in our DFT code (175 atoms): 517 s on 4 vCPUs (AMD EPYC).", "r²SCAN saddle search and single point, in our DFT code, 7 runs (175 atoms): 327 to 395 s each on 8 vCPUs (AMD EPYC, AMD EPYC 9755, Intel Xeon).", "single points in HSE06, DD-PBE0, HISS, with the search for lower states, in our DFT code, 4 runs (175 atoms): 40 to 56 s each on one H100.", "r²SCAN relaxation and single point, in our DFT code, 6 runs (175 atoms): 224 to 367 s each on 8 vCPUs (AMD EPYC, AMD EPYC 9755).", "HSE06 relaxation and single point, in our DFT code, 2 runs (175 atoms): 22 to 35 s each on one H100.", "the whole cell's rough r²SCAN force constants, by finite differences, in our DFT code, 6 runs (175 atoms): 189 to 253 s each on one H200.", "the whole cell's rough r²SCAN force constants, by finite differences, in our DFT code, 7 runs (175 atoms): 202 to 272 s each on one H100.", "single points in HSE06, DD-PBE0, HISS, with the search for lower states, in our DFT code, 8 runs (175 atoms): 41 to 56 s each on one H200.", "HSE06 saddle search and single point, in our DFT code, 4 runs (175 atoms): 31 to 41 s each on one H200.", "HSE06 relaxation and single point, in our DFT code, 4 runs (175 atoms): 21 to 31 s each on one H200.", "HSE06 saddle search and single point, in our DFT code (175 atoms): 49 s on one H100.", "single points in r²SCAN, HSE06, DD-PBE0, HISS, with the search for lower states, in our DFT code, 9 runs (175 atoms): 42 to 77 s each on one H100."]}